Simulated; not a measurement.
{"formula": "Ba5Ga2As6", "space_group": "Pbam", "property": "relaxed structure and formation energy", "method": {"name": "r²SCAN+rVV10", "program": "dft"}, "notes": ["A learned potential took the relaxation's first steps, and DFT finished it. No distortion of lower symmetry was looked for, except any that an order of spins or orbitals brings, so the crystal may be unstable against one.", "The hull is built from a list of measured and predicted phases of these elements, in the same method. Most of those were relaxed by a learned potential and then loosely by DFT, which in a few left the potential's cell as it was.", "A label such as Ba1 counts that element's sites, in the structure's order.", "The formation energy is relative to bcc Ba, α-Ga and grey As.", "Our list of phases has no other structure of this formula, so none was compared."], "caution": "Some of these results are doubtful; see the notes after them.", "structure": {"cell": {"a": 12.716, "b": 14.354, "c": 4.387}, "sites": [["Ba", "2a", 0, 0, 0], ["Ba", "4g", 0.0821, 0.2577, 0], ["Ba", "4g", 0.1739, 0.5141, 0], ["Ga", "4h", 0.1832, 0.7088, 0.5], ["As", "4g", 0.1643, 0.8041, 0], ["As", "4h", 0.0045, 0.4136, 0.5], ["As", "4h", 0.161, 0.1029, 0.5]], "relaxed_in": "r²SCAN+rVV10", "before_relaxation": {"source": "a calculated one from the Alexandria database", "space_group": "Pbam", "cell": {"a": 12.912, "b": 14.678, "c": 4.446}, "sites": [["Ba", "2a", 0, 0, 0], ["Ba", "4g", 0.0758, 0.26, 0], ["Ba", "4g", 0.1744, 0.5208, 0], ["Ga", "4h", 0.1933, 0.7175, 0.5], ["As", "4g", 0.1687, 0.8083, 0], ["As", "4h", 0.0071, 0.4159, 0.5], ["As", "4h", 0.1568, 0.107, 0.5]]}}, "values": {"formation_energy_eV_per_atom": -1.113, "energy_above_hull_meV_per_atom": 57, "cohesive_energy_eV_per_atom": 3.85, "band_gap_eV": 0.0, "states_at_fermi_level_per_eV_per_atom": 0.05, "unenhanced_sommerfeld_coefficient_mJ_per_K2_per_mol_of_atoms": 0.11, "density_g_per_cm3": 5.29, "volume_Å3_per_atom": 30.8, "magnetic_order": "none", "dimensions_of_bonding": 3, "is_polar": false, "nearest_neighbours_Å": {"As–As": 2.48, "Ga–As": 2.5, "Ba–As": 3.26}, "neighbours": {"Ba1": "6 As (4 at 3.34 and 2 at 3.50 Å) [BaAs₆ octahedron, angles 82 to 98°]", "Ba2": "6 As (1 at 3.26, 2 at 3.28 and 3 at 3.29 Å) [BaAs₆ octahedron, angles 81 to 99°]", "Ba3": "7 As at 3.29 to 3.65 Å and 2 Ga at 3.56 Å [1 more As at 4.16 Å]", "Ga": "4 As (1 at 2.50, 2 at 2.60 and 1 at 2.96 Å) [GaAs₄, with angles of 104, 106, 113 and 115°]", "As1": "2 Ga at 2.60 Å (115° apart) and 4 Ba at 3.26 to 3.65 Å", "As2": "1 As at 2.48 Å, 1 Ga at 2.96 Å and 6 Ba (2 at 3.29, 2 at 3.32 and 2 at 3.40 Å)", "As3": "1 Ga at 2.50 Å and 6 Ba (2 at 3.28, 2 at 3.29 and 2 at 3.34 Å)"}, "shortest_distances_of_other_pairs_Å": {"Ba–Ba": 3.84}, "lowest_mixture_of_other_formulas": [{"formula": "Ba7Ga4As9", "space_group": "Pmmn", "share_of_atoms": 0.559, "formation_energy_eV_per_atom": -1.121, "structure_is_from": "the Materials Project"}, {"formula": "Ba3GaAs3", "space_group": "Pnma", "share_of_atoms": 0.294, "formation_energy_eV_per_atom": -1.243, "structure_is_from": "the Materials Project"}, {"formula": "Ba3As4", "space_group": "Fdd2", "share_of_atoms": 0.147, "formation_energy_eV_per_atom": -1.213, "structure_is_by_analogy": true}], "energy_above_that_mixture_meV_per_atom": 57}, "notes_on_the_results": {"notes": ["The states at the Fermi level are averaged over about 0.1 eV. Its bands overlap so little that this average may be what gives it most of them, so they and the Sommerfeld coefficient are only rough.", "Through its 6 As, Ba1 shares faces with 4 Ba, edges with 2 Ba, and corners with 10 Ba (Ba–As–Ba 123 to 138°) and 8 Ga. Through its 6 As, Ba2 shares faces with 2 Ba, edges with 4 Ba and 4 Ga, and corners with 12 Ba (Ba–As–Ba 122 to 155°). Through its 7 As, Ba3 shares faces with 5 Ba, edges with 4 Ba and 2 Ga, and corners with 9 Ba and 4 Ga. Through its 4 As, Ga shares edges with 6 Ba, and corners with 8 Ba and 2 Ga (Ga–As–Ga 115°).", "No moments survive from a start with parallel spins.", "Any gap is under 0.05 eV, as the valence and conduction bands touch or nearly do. They are at most 0.03 eV apart.", "Its bands, in r²SCAN+rVV10, touch or overlap only slightly, and that functional can close a real gap."], "on_the_method": {"known_error": "On compounds with a large volume per atom in our tests, it missed measured formation enthalpies by 0.06 eV per atom and volumes by 1.7% on average. Its competing phases and elements may have used any of our builds. Put on one zero, their energies agreed within 0.13 meV per atom in nine of ten, but about one magnetic run in fifty ended in another state."}}, "run_times": {"relaxation_and_ground_state": ["The learned potential PET-MAD, first guess at the structure, which DFT may not use (26 atoms): 14 s on 4 vCPUs (AMD EPYC).", "r²SCAN+rVV10 single point, 4 runs (26 atoms): from 13 s (60 k-points, light settings) to 23 s (126 k-points) on 16 vCPUs (AMD EPYC), summing to 73 s.", "r²SCAN+rVV10 relaxation (26 atoms, 60 k-points, 9 steps): 55 s on 16 vCPUs (AMD EPYC).", "r²SCAN+rVV10 single point with band energies, 2 runs (26 atoms, 81 k-points): 24 s (bands at 12 k-points) and 59 s (bands at 88 k-points) on 16 vCPUs (AMD EPYC).", "Together these used 57 vCPU-minutes."]}}